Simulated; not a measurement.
{"formula": "PdCrGeO6", "space_group": "P4_2nm", "property": "piezoelectric response", "method": {"name": "r²SCAN, from the Berry phases and stresses of strained cells, the Born charges and the vibrations at Γ, at 0 K, with those charges from Berry phases, and with the electronic permittivity in PBEsol+U (U = 2.8 eV on Cr), in its magnetic order", "program": "dft", "known_error": "In our tests of r²SCAN on three crystals like wurtzite, d₃₃ was 2 to 20% from the measured one, and a soft crystal's coefficients, or those whose electrons' and atoms' parts largely cancel, can be much further off; none of those tests was on a magnet."}, "notes": ["The coefficients are the independent ones of one domain, in Voigt's notation, with x along a and y in the plane of a and b. e is for a held strain, and d for a free crystal. Both change sign in the inverted crystal.", "The remaining notes are on the crystal's structure and ground state.", "r²SCAN can choose the wrong magnetic order, or give one to a crystal that really has none."], "caution": "Some of these results are doubtful; see the notes after them.", "structure": {"cell": {"a": 4.443, "c": 8.908}, "sites": [["Pd", "2a", 0, 0, 0], ["Cr", "2a", 0, 0, 0.3328], ["Ge", "2a", 0, 0, 0.6654], ["O", "4c", 0.1866, 0.1866, 0.501], ["O", "4c", 0.1985, 0.1985, 0.8261], ["O", "4c", 0.1998, 0.1998, 0.1729]], "relaxed_in": "r²SCAN", "starting_structure": "a calculated one from the Alexandria database"}, "values": {"largest_longitudinal_e_C_per_m2": 0.21, "largest_longitudinal_d_pC_per_N": 0.6, "largest_shear_d_pC_per_N": 0.9, "size_of_hydrostatic_d_pC_per_N": 0.1, "largest_longitudinal_g_mV_m_per_N": 3.1, "largest_thickness_coupling_k2_percent": 0.0, "largest_shear_thickness_coupling_k2_percent": 0.1, "largest_clamped_film_e31f_C_per_m2": 0.15, "largest_harvesting_figure_GPa": 0.11, "e_C_per_m2": {"e15": -0.06, "e31": -0.08, "e33": 0.21}, "d_pC_per_N": {"d15": -0.6, "d31": -0.4, "d33": 0.6}, "elastic_constants_GPa": {"C11": 309, "C12": 232, "C13": 171, "C33": 513, "C44": 108, "C66": 235}}, "ground_state": {"method": "r²SCAN", "program": "dft", "energy_above_hull_meV_per_atom": 33, "magnetic_order": "antiferromagnetic"}, "notes_on_the_results": {"notes": ["Perturbation theory here doesn't take r²SCAN with spin, so the electronic permittivity, on which k² and g rest in part, is PBEsol+U's. HSE06 gave no electronic permittivity. The response to a field didn't converge with the k-points of our usual mesh, and no finer one was run. So PBEsol stood in for HSE06, with a U of 2.8 eV on Cr. In our tests PBEsol+U's value was 8 to 34% above HSE06's in seven magnets, and 81% in one with a narrow gap, so it doesn't compare well with another crystal's in HSE06.", "The longitudinal e is largest in size along c, at +0.21 C/m². Of that, +0.04 comes from the electrons with the atoms held, and +0.17 from the atoms' shifts, to which the vibration at 583 cm⁻¹ (88% O, by kinetic energy) gives +0.16.", "A plate's most nearly longitudinal thickness vibration has a coupling k² of under 0.1%, however the plate is cut. A shear thickness vibration's k² is up to 0.1%, with the normal along (x, y, z) = (0.56, 0.00, 0.83). Its motion is along (x, y, z) = (0.90, 0.00, −0.43), with an e of 0.11 C/m² in size and a stiffness at zero field of 110 GPa. The static permittivity along that normal is 24.2.", "In a film that its substrate holds in the plane, the transverse coefficient e₃₁,f, which is the charge on its faces for a stretch in the plane, is up to 0.15 C/m² in size, with the film's normal along (x, y, z) = (0.12, 0.12, 0.99). With that normal, e₃₁,f is −0.15 C/m² for a stretch along (x, y, z) = (0.71, −0.71, 0.00), against −0.13 for one across that. Of the −0.15, +0.03 comes from the electrons with the atoms held, and −0.18 from the atoms' shifts. The harvesting figure e₃₁,f²/ε is up to 0.11 GPa, with the normal along c, where the film's relative permittivity is 23.2.", "In size, the largest longitudinal d is 0.6 pC/N, along c. The largest voltage coefficient g of a plate with electrodes on its faces, which is d over the free crystal's permittivity, both along its normal, is 3.1 mV m/N, along c. The largest shear coefficient of any cut is 0.9 pC/N in size, with the field along any direction 31° from c, and the shear in a plane that contains the field. The hydrostatic coefficient, which is the polarisation that an equal pressure on all sides gives, is 0.1 pC/N in size. For a field along the polar axis, in whichever sense gives the larger result, the least of the three principal strain coefficients is −0.4 pC/N. That is no further from zero than its error of 0.8 pC/N, so its sign isn't settled.", "For comparison, the crystal was relaxed again and calculated wholly in PBEsol, with a U of 2.8 eV on Cr. Its volume there is 0.1% larger. Its gap on the k-mesh is then 0.42 eV. That gives a largest longitudinal e of 0.48 C/m² and d of 1.1 pC/N. That relaxation, and any run in PBEsol with phonons or Berry phases, count in this record's times, but not in its values.", "The remaining notes are on the crystal's structure and ground state.", "Without a U, the gap in r²SCAN of a compound with moments on an open d shell can be several times too narrow."]}, "run_times": {"this_property": ["r²SCAN finite-difference Γ-point phonons with their ground state (36 atoms, 147 k-points, spin-polarised): 32 min on 16 vCPUs (Intel Xeon).", "r²SCAN single point with Berry-phase polarisation, 27 runs (36 atoms, spin-polarised): from 55 s to 6.5 min (both of those: 6×6×6 k-mesh) on 16 vCPUs, summing to 82 min.", "HSE06 single point (36 atoms, 32 k-points, spin-polarised): 2.0 min on 16 vCPUs (Intel Xeon).", "HSE06 DFPT permittivity and Born charges with their ground state (36 atoms, 32 k-points, spin-polarised): 83 min on 32 vCPUs (Intel Xeon).", "PBEsol+U single point, 6 runs (36 atoms, 32 k-points, spin-polarised): 22 to 88 s each on 4 vCPUs (Intel Xeon), summing to 4.2 min.", "PBEsol+U single point, 3 runs (36 atoms, spin-polarised): from 31 s (147 k-points) to 61 s (6×6×6 k-mesh) on 16 vCPUs (Intel Xeon), summing to 2.2 min.", "PBEsol+U search for the lowest filling of the orbitals (36 atoms, 9 k-points, spin-polarised, light settings): 1.7 min on 4 vCPUs (Intel Xeon).", "PBEsol+U single point with band energies, 4 runs (36 atoms, 147 k-points, spin-polarised): from 51 s (bands at 15 k-points) to 2.7 min (bands at 60 k-points) on 16 vCPUs (Intel Xeon), summing to 5.5 min.", "PBEsol+U DFPT permittivity and Born charges with their ground state (36 atoms, 147 k-points, further k-points of its own for the field's response, spin-polarised): 3.0 min on 16 vCPUs (Intel Xeon).", "PBEsol+U relaxation (36 atoms, 75 k-points, spin-polarised, 5 steps): 33 s on 16 vCPUs (Intel Xeon).", "PBEsol+U DFPT Γ-point phonons, permittivity and Born charges with their ground state (36 atoms, 147 k-points, further k-points of its own for the field's response, spin-polarised): 14 min on 16 vCPUs (Intel Xeon).", "PBEsol+U single point with Berry-phase polarisation, 5 runs (36 atoms, 8×8×8 k-mesh, spin-polarised): 58 s to 4.5 min each on 16 vCPUs (Intel Xeon), summing to 12 min.", "Together these used 85 vCPU-hours."]}}